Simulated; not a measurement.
{"formula": "Tl3V5O14", "space_group": "P31m", "property": "surface energy and band edges", "of": {"face": "(1 0 -1 0)", "termination": "O, with Tl at 1.12 Å beneath it as cut"}, "method": {"name": "r²SCAN on a slab, with HSE06 for the band edges that are marked so", "program": "dft", "known_error": "In our tests on ten faces, ionisation energies were on average 0.4 eV off in HSE06 and 0.8 in r²SCAN, and up to 1.1 and 1.7 too low (MgO), and seven faces' affinities 0.3 and 0.4 eV off on average, and up to 0.9 and 1.2; the surface energy is untested."}, "notes": ["The band edges are the crystal's own, and leave out the face's states in the gap.", "The cut isn't flat, but goes round some atoms.", "The cut breaks 13.3 Tl–O (2.91 to 3.02 Å) and 4.4 V–O (1.92 Å) bonds per nm², besides 4.4 Tl–O (3.36 Å) contacts, for the two new faces together.", "The slab is bare and stoichiometric. A learned potential (PET-OMat) chose its cut and starting positions, from which r²SCAN relaxed it, with its middle held. A reconstruction may have been missed.", "The remaining notes are on the crystal's structure and ground state.", "In our tests on thirteen oxides of pentavalent V, the gap in r²SCAN was from 13% narrower than the measured one to 30% wider, and more often wider."], "structure": {"cell": {"a": 8.685, "c": 5.183}, "sites": [["Tl", "3c", 0.3889, 0, 0], ["V", "2b", "1/3", "2/3", 0.4713], ["V", "3c", 0.7719, 0, 0.4792], ["O", "2b", "1/3", "2/3", 0.7857], ["O", "3c", 0.1676, 0, 0.409], ["O", "3c", 0.7539, 0, 0.7856], ["O", "6d", 0.1688, 0.7072, 0.3558]], "relaxed_in": "r²SCAN", "starting_structure": "a measured one from the Crystallography Open Database", "slab": {"atoms": 66, "thickness_A": 22.6, "surface_cell": {"a": 5.18, "b": 8.68, "gamma": 90.0}}}, "values": {"surface_energy_J_per_m2": 0.43, "ionisation_energy_eV": 7.37, "electron_affinity_eV": 5.28, "ionisation_energy_hse06_eV": 7.8, "electron_affinity_hse06_eV": 4.87, "gap_at_face_eV": 1.93, "filled_surface_states_above_valence_top_eV": 0.16, "tensile_surface_stress_averaged_over_directions_N_per_m": 1.9, "outer_atoms_move_out_from_slab_middle_A": {"O": -0.05}}, "ground_state": {"method": "r²SCAN", "program": "dft", "energy_above_hull_meV_per_atom": 0, "magnetic_order": "none"}, "notes_on_the_results": {"notes": ["The values leave out spin–orbit coupling, which takes the crystal's gap from 2.09 to 2.07 eV, and can move both band edges."]}, "run_times": {"this_property": ["The learned potential PET-OMat, first guess at the structure, which DFT may not use (22 atoms): 9 s on 4 vCPUs (Intel Xeon).", "The learned potential PET-OMat, screening and relaxations of candidate slabs, 5 runs: from 2.9 min (at most 128 atoms, 1 face) to 10 min (at most 128 atoms, 12 faces) on 16 vCPUs, summing to 27 min.", "r²SCAN single point, 8 runs: from 17 s (66 atoms, 12 k-points, cell with vacuum) to 16 min (110 atoms, 42 k-points, cell with vacuum) on 16 vCPUs, summing to 36 min.", "r²SCAN single point, 6 runs: from 26 s (22 atoms, 60 k-points) to 92 s (44 atoms, 12 k-points, cell with vacuum) on 4 vCPUs (Intel Xeon), summing to 5.6 min.", "r²SCAN relaxation in a fixed cell (44 atoms, 8 k-points, cell with vacuum, 9 steps): 65 s on 4 vCPUs (AMD EPYC 9R45).", "r²SCAN relaxation in a fixed cell (66 atoms, 8 k-points, cell with vacuum, 9 steps): 77 s on 16 vCPUs (Intel Xeon).", "r²SCAN single point with band energies (66 atoms, 12 k-points, bands at 29 k-points, cell with vacuum): 46 s on 16 vCPUs (AMD EPYC).", "r²SCAN single point with band energies, 2 runs (22 atoms, bands at 1 k-point): 18 s (24 k-points) and 25 s (45 k-points) on 4 vCPUs (Intel Xeon).", "HSE06 single point with band energies (22 atoms, 45 k-points, bands at 1 k-point): 60 s on 16 vCPUs (Intel Xeon).", "HSE06 single point (44 atoms, 6 k-points, cell with vacuum): 39 s on 16 vCPUs (AMD EPYC).", "Together these used 18 vCPU-hours.", "These runs were for 4 cuts of its faces together."]}}